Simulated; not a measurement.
{"formula": "Sc5Ir6Ga", "space_group": "Immm", "property": "optical response and colour of a metal", "method": {"name": "r²SCAN", "program": "dft", "known_error": "In our tests on 21 metals, its reflectance near 633 nm missed the measured one by 4 percentage points in the median, but by 19 to 28 in copper, TiN and AuAl₂, and in an earlier test by 38 in VN."}, "notes": ["The spectrum is that of independent particles, without local fields or spin–orbit coupling. The free electrons' damping isn't calculated, but taken as 0.1 eV. The transitions between bands are smeared by 0.1 eV, and their lifetimes, which would smooth peaks and dips, are left out.", "A reflectance is a flat surface's at normal incidence, and the colour is that of its mirror reflection in daylight. They and ε are means over polarisations. The film is free-standing and has that mean ε, and the sunlight is AM1.5G. The sphere is far smaller than the wavelength, and a value for a range is a mean over photon energy. The dip is the lowest clear local minimum from 390 to 750 nm, and its place is only rough.", "The lowest plasmon is taken as the first energy at which ε₁ rises through zero with an ε₂ under 2, or under 5 if that zero is sharp. The strongest peak of energy loss can lie far higher. Over 8 eV ε₁ often grazes zero, so the plasmon can be many eV wide, and another zero could have counted. Its energy hasn't been tested against measurement."], "values": {"unscreened_plasma_energy_of_free_electrons_eV": 2.02, "least_unscreened_plasma_energy_over_polarisations_eV": 1.93, "polarisation_of_plasmon_and_onset": "none, as they are those of the mean ε", "lowest_plasmon_eV": 13.82, "interband_onset_eV": null, "reflectance_percent": {"450 nm": 36, "550 nm": 52, "633 nm": 58, "650 nm": 59}, "permittivity_at_633_nm": {"ε1": -5.7, "ε2": 16}, "dip_in_reflectance": {"wavelength_nm": 400, "reflectance_percent": 33}, "interband_ε2": {"0.5 eV": 109, "0.75 eV": 105, "1 eV": 60, "1.25 eV": 41, "1.5 eV": 29, "2 eV": 16, "3 eV": 8.5, "5 eV": 18}, "plasmonic_quality_−ε1/ε2_at_633_nm": 0.35, "colour_CIELAB": {"L*": 77, "a*": 2, "b*": 17, "C*": 17}, "sunlight_absorbed_by_an_opaque_piece_percent": 40, "daylight_through_a_10_nm_film_percent": 34, "width_of_hyperbolic_range_eV": 0.0, "absorption_of_a_small_sphere_in_water_um2_per_um3": {"400 to 700 nm": 20, "700 to 1350 nm": 4.1}, "mean_interband_ε2_from_800_to_2500_nm": 68}, "structure": {"cell": {"a": 4.493, "b": 6.356, "c": 13.481}, "sites": [["Sc", "2a", 0, 0, 0], ["Sc", "4i", 0, 0, 0.337], ["Sc", "4j", 0.5, 0, 0.1674], ["Ir", "4h", 0, 0.2477, 0.5], ["Ir", "8l", 0, 0.2519, 0.1652], ["Ga", "2d", 0.5, 0, 0.5]], "relaxed_in": "r²SCAN", "starting_structure": "a calculated one from the Alexandria database"}, "ground_state": {"method": "r²SCAN", "program": "dft", "energy_above_hull_meV_per_atom": 15, "magnetic_order": "none"}, "notes_on_the_results": {"notes": ["The free electrons' plasma energy is 2.02 eV (2.0 along a, 1.9 along b and 2.1 along c). The mean ε₁ first rises through zero at 0.13 eV, but with an ε₂ of 194 that is too damped to count as a plasmon. The lowest zero that is sharp, or has little loss, is the plasmon at 13.82 eV.", "Up to 8 eV, the mean ε₂ of the transitions between bands has local peaks of 114 at 0.6 eV and 18 at 5.0 eV. It is already over 1 at 0.3 eV, the lowest energy that is looked at, so no onset is given. A clear window, in which it stays under 1 just above the plasmon, is looked for only where the plasmon lies under 5 eV.", "At 633 nm, depending on the polarisation, it reflects 60% along a, 57% along b and 58% along c, a contrast of 3 points.", "Between 0.5 and 5 eV, a small sphere of it in water absorbs with its most prominent peak at 2.44 eV, where its cross-section for each volume is 25 μm² per μm³ and ε is −0.34 + 8.1i for the polarisation that absorbs most. The sphere's plasmon needs ε₁ near −3.5 and a small ε₂.", "From 0.67 eV to 0.81 eV, ε₁ is negative for one polarisation and positive for another, and that is the widest of several such stretches. But to count as hyperbolic it has to be larger in size than ε₂ in both, and no such range is 0.05 eV wide. Within that stretch it comes nearest at 0.74 eV, where ε is 19 + 110i along a, −18 + 106i along b and 17 + 106i along c."]}, "run_times": {"this_property": ["r²SCAN single point with independent-particle optics (12 atoms, 320 k-points, 160-point k-mesh for the optics, 200 bands, k·p interpolation between the k-points): 2.7 min on 4 vCPUs (AMD EPYC)."]}}